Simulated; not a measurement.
{"property": "hyperfine couplings of a paramagnetic defect, as ESR and ENDOR would see them", "host": "α-Al₂O₃", "formula": "Al2O3", "defect": "Ga on a site of Al next to Zn on a site of Al", "symbol": "Ga_Al–Zn_Al", "charge": 0, "spin_S": "1/2", "method": "Every coupling is calculated by DFT, and not measured, in the plane-wave PAW program VASP 6.6.1 (a patched build), with the tensors as in Szász, Hornos, Marsman and Gali (Phys. Rev. B 88, 075202). Each is under its method's name: the screened hybrid HSE06; DD-PBE0, an unscreened hybrid with a share of 1/ε∞ = 0.322 of exact exchange (with ε∞ from r²SCAN in our DFT code); the meta-GGA r²SCAN; or the GGA PBEsol. With less exact exchange a trapped carrier tends to spread further. The cell has 190 sites, on r²SCAN's lattice from our DFT code, with the Γ point alone, a cutoff of 405 eV and the PAW files Al_GW, Ga_d_GW, O and Zn_GW. The starting structure and the spin came from an earlier search over sites, shapes and spins, in r²SCAN and HSE06 in our DFT code. HSE06 relaxed it at that spin, aiming at forces under 0.05 eV/Å. Each method was then made self-consistent at that one structure and spin, from HSE06's orbitals. The contact term includes VASP's perturbative term for the core's polarisation at O, which VASP finds with a GGA's potential in every method. It leaves out the frozen core's polarisation at Al, Ga and Zn. The calculation is scalar-relativistic, with no spin–orbit coupling, and so has no g shift and no orbital term. It has no vibrations either. Nuclear spins, moments and abundances are from EasySpin's table, after Stone (IAEA INDC(NDS)-0658 and 0650). For Zn the quadrupole moment is from Stone's later table (INDC(NDS)-0833).", "lab_check": "For nuclei other than transition-metal guests' own, the method passed its check against 73 measured couplings of 45 centres: HSE06's median error in a coupling's size was 7%, with 65 within 30%. DD-PBE0's was 7%, r²SCAN's 10% and PBEsol's 19%. HSE06's median error in 16 measured quadrupole couplings' sizes was 8%, and 58 of 71 centres had the point group of their source's model. Signs weren't checked, and many of the measured values were read from abstracts or from others' tables. Another 8 measured centres have no finished calculation.", "known_error": "In tests in HSE06 on a few centres, the largest coupling of the atom with the most spin changed by up to 7% in a cell twice as large (5 centres, in SiC, AlN, Si₃N₄ and HfO₂), by up to 3% with a higher cutoff and finer grids (9 centres), and by under 1% when relaxed further (10). In the first two of those tests, weaker couplings changed by up to 11% and 6%. All of those were at the Γ point. For five more centres in smaller cells of InGaZnO₄, In₂O₃ and ZnO, three of them at a mean-value point, the higher cutoff and finer grids changed none by over 4%. In narrower gaps the spin reaches further, and the errors are larger: for Se⁺ in Si, in PBEsol, 512 sites on a mesh changed the nearest Si's coupling by about 20%, and a weaker one by over a factor of two. Each PAW file was tested on a few small radicals or free ions, against all-electron X2C in PySCF in the same functional, with the coupling's operator by our own code. Each isotope below has VASP's error in a for the worst test with s-like spin, and for the worst with pure p or d spin, whose a comes from polarisation alone, where there was such a test. Those errors are percentages of the all-electron HSE06 value, and a positive one lies on the side away from zero. With p or d spin, much of r²SCAN's and PBEsol's difference from HSE06 in a is this error in the core's treatment, so b and the atoms' spins compare the functionals more fairly. The field gradients weren't tested in that way. Quadrupole couplings of B, Zn, Ga, Ge and In may be somewhat off. Searching 61 defects again, with three times the random moves, found a lower state at 7 of their 183 stable charges (4%).", "definitions": "Couplings are for H = S·A·I, with the state's whole spin S, and include the sign of the isotope's magnetic moment. The isotropic part a is the contact term. The axial part b is half of the dipolar principal value of largest size, so an axial tensor has a + 2b along its axis and a − b across it. At g = 2, 28.0 MHz splits a line by 1 mT. Vzz is the electric field gradient's principal value of largest size, and η is |Vxx − Vyy|/|Vzz|. In the methods other than HSE06, b and Vzz are from the principal values whose axes lie nearest to HSE06's. An atom's spin is the net spin, in electrons, of all the space that is nearer to it than to any other atom, so a vacancy's is shared among its neighbours. The parts by angular momentum are those within its PAW sphere, which misses much of a diffuse orbital and can take in some of a neighbour's. Places are in Å from the defect's middle. They and the axes are in the Cartesian frame of the primitive cell below. A small v is a vacancy.", "notes": ["DD-PBE0 gathers the spin more tightly, and has a force of 0.3 eV/Å at this structure. In a host that screens so weakly HSE06 can still spread a hole too far.", "The a of Zn is rough here, as it leaves out the core's polarisation. VASP's term for that is 12% of it in HSE06, 19% of it in r²SCAN and 32% of it in PBEsol.", "The quadrupole coupling of Al may be somewhat too small, through its PAW file."], "structure_in_HSE06": {"in_words": "One Ga lies on a 6-fold site of Al, with 6 O at 1.89 to 2.09 Å. One Zn lies on a 6-fold site of Al, with 6 O at 1.91 to 2.26 Å. Those two atoms are 2.80 Å apart.", "atoms_as_element_x_y_z_spin": ["Ga -1.17 0.68 0.35 0.00", "Zn 1.17 -0.68 -0.35 0.06", "O 0.50 0.60 1.22 0.02", "O -2.15 -0.74 1.15 0.00", "O -1.95 2.22 1.15 0.00", "O -0.58 -0.58 -1.11 0.05", "O 1.99 -2.29 -1.04 0.03", "O 2.20 0.80 -1.06 0.02", "O -0.46 1.98 -1.06 0.00", "O -2.71 0.69 -1.07 0.00", "O 0.48 -1.99 1.21 0.04", "O 2.77 -0.64 1.25 0.62"]}, "spin_on_all_atoms_by_element": {"HSE06": {"Al": -0.02, "Ga": 0.0, "O": 0.96, "Zn": 0.06}, "DD-PBE0": {"Al": -0.02, "Ga": 0.0, "O": 0.98, "Zn": 0.04}, "r²SCAN": {"Al": -0.01, "Ga": 0.0, "O": 0.93, "Zn": 0.09}, "PBEsol": {"Al": -0.01, "Ga": 0.0, "O": 0.91, "Zn": 0.1}}, "isotopes": {"⁶⁷Zn": {"I": "5/2", "γ/2π_MHz/T": 2.669, "Q_barn": 0.122, "natural_abundance_percent": 4.1, "tests_on_radicals": {"with s-like spin": {"all_electron_a_in_HSE06_MHz": 577, "VASP's_error_percent": {"HSE06": -2, "r²SCAN": -1, "PBEsol": 0}}, "VASP's_error_in_b_in_HSE06_percent": 3}}, "⁶⁹Ga": {"I": "3/2", "γ/2π_MHz/T": 10.248, "Q_barn": 0.171, "natural_abundance_percent": 60.108, "tests_on_radicals": {"with s-like spin": {"all_electron_a_in_HSE06_MHz": 1783, "VASP's_error_percent": {"HSE06": -1, "r²SCAN": -3, "PBEsol": 0}}, "with pure p spin": {"all_electron_a_in_HSE06_MHz": -310, "VASP's_error_percent": {"HSE06": 22, "r²SCAN": 31, "PBEsol": 5}}, "VASP's_error_in_b_in_HSE06_percent": -2}}, "¹⁷O": {"I": "5/2", "γ/2π_MHz/T": -5.774, "Q_barn": -0.0256, "natural_abundance_percent": 0.038, "tests_on_radicals": {"with s-like spin": {"all_electron_a_in_HSE06_MHz": -275, "VASP's_error_percent": {"HSE06": 3, "r²SCAN": 15, "PBEsol": 6}}, "with pure p spin": {"all_electron_a_in_HSE06_MHz": -58.8, "VASP's_error_percent": {"HSE06": 5, "r²SCAN": 69, "PBEsol": 19}}, "VASP's_error_in_b_in_HSE06_percent": 2}}, "²⁷Al": {"I": "5/2", "γ/2π_MHz/T": 11.103, "Q_barn": 0.1466, "natural_abundance_percent": 100.0, "tests_on_radicals": {"with s-like spin": {"all_electron_a_in_HSE06_MHz": 640, "VASP's_error_percent": {"HSE06": -1, "r²SCAN": -5, "PBEsol": 0}}, "with pure p spin": {"all_electron_a_in_HSE06_MHz": -118, "VASP's_error_percent": {"HSE06": 4, "r²SCAN": 11, "PBEsol": -4}}, "VASP's_error_in_b_in_HSE06_percent": 0}}}, "about_the_shells": "No symmetry was imposed on the runs. The approximate point group has those of the crystal's operations that keep the nearby atoms within 0.07 Å (0.2 Å in a flexible network, if its bonds match), and the main spins and their couplings within 15%, in HSE06 or on a mesh if one was run. Spins and tensors are averaged over it, since the supercell and its k-point often have less symmetry than the defect. Where they split like nuclei by more than that, the group found is too low. A shell is the nuclei of one element that lie about as far from the defect's middle and whose principal values match within about 5% of the largest, by symmetry or by chance. Its values are their mean, and its place, neighbours and axis are those of one of them. Only the defect's own atoms, those with the most spin and the most strongly coupled are given, and none that lies nearly as close to the defect's image in the next cell. The values are for one frozen structure, whose spin can be gathered on fewer atoms than ESR finds. A real centre that hops or tunnels between like distortions shows their average, and one on another of the host's sites may differ.", "approximate_point_group": "C1", "shells": [{"nucleus": "⁶⁷Zn", "count": 1, "role": "the defect's own", "place_Å": "1.17 -0.68 -0.35", "from_the_nearest_atom_with_the_most_spin_Å": 2.26, "neighbours": "5 O at 1.91 to 2.16 Å", "spin_on_each_atom": {"HSE06": 0.057, "DD-PBE0": 0.043, "r²SCAN": 0.09, "PBEsol": 0.097}, "spin_in_its_sphere_in_HSE06": {"s": -0.008, "p": -0.011, "d": 0.077}, "isotropic_a_MHz": {"HSE06": -33.8, "DD-PBE0": -31.9, "r²SCAN": -33.0, "PBEsol": -20.4}, "axial_b_MHz": {"HSE06": 8.29, "DD-PBE0": 6.73, "r²SCAN": 11.6, "PBEsol": 10.9}, "principal_values_in_HSE06_MHz": [-43.9, -40.3, -17.3], "axis_of_b_in_HSE06": "0.80 -0.04 0.61", "quadrupole_coupling_eQVzz/h_MHz": {"HSE06": 21.0, "DD-PBE0": 19.8, "r²SCAN": 24.3, "PBEsol": 22.3}, "η_in_HSE06": 0.18}, {"nucleus": "⁶⁹Ga", "count": 1, "role": "the defect's own", "place_Å": "-1.17 0.68 0.35", "from_the_nearest_atom_with_the_most_spin_Å": 4.26, "neighbours": "6 O at 1.89 to 2.09 Å", "spin_on_each_atom": {"HSE06": -0.001, "DD-PBE0": -0.001, "r²SCAN": -0.001, "PBEsol": -0.001}, "spin_in_its_sphere_in_HSE06": {"s": -0.001}, "isotropic_a_MHz": {"HSE06": -10.2, "DD-PBE0": -7.3, "r²SCAN": -16.3, "PBEsol": -15.1}, "axial_b_MHz": {"HSE06": 0.24, "DD-PBE0": 0.22, "r²SCAN": 0.24, "PBEsol": 0.28}, "principal_values_in_HSE06_MHz": [-10.5, -10.3, -9.68], "axis_of_b_in_HSE06": "0.86 -0.24 0.44", "quadrupole_coupling_eQVzz/h_MHz": {"HSE06": 9.25, "DD-PBE0": 9.37, "r²SCAN": 9.11, "PBEsol": 8.89}, "η_in_HSE06": 0.18}, {"nucleus": "¹⁷O", "count": 1, "role": "the one with the most spin in HSE06", "place_Å": "2.77 -0.64 1.25", "neighbours": "3 Al at 1.88 to 2.02 Å", "spin_on_each_atom": {"HSE06": 0.619, "DD-PBE0": 0.696, "r²SCAN": 0.463, "PBEsol": 0.383}, "spin_in_its_sphere_in_HSE06": {"s": 0.01, "p": 0.521}, "isotropic_a_MHz": {"HSE06": -44.5, "DD-PBE0": -51.6, "r²SCAN": -63.5, "PBEsol": -20.2}, "core's_part_of_a_in_HSE06_MHz": 83.6, "axial_b_MHz": {"HSE06": -99.1, "DD-PBE0": -111, "r²SCAN": -75.0, "PBEsol": -60.3}, "principal_values_in_HSE06_MHz": [-243, 54.7, 54.5], "axis_of_b_in_HSE06": "0.55 0.34 0.77", "quadrupole_coupling_eQVzz/h_MHz": {"HSE06": -10.9, "DD-PBE0": -12.4, "r²SCAN": -7.7, "PBEsol": -6.01}, "η_in_HSE06": 0.28}, {"nucleus": "¹⁷O", "count": 1, "place_Å": "4.28 -0.79 3.27", "from_the_nearest_atom_with_the_most_spin_Å": 2.52, "neighbours": "4 Al at 1.87 to 2.01 Å", "spin_on_each_atom": {"HSE06": 0.108, "DD-PBE0": 0.099, "r²SCAN": 0.107, "PBEsol": 0.105}, "spin_in_its_sphere_in_HSE06": {"s": 0.003, "p": 0.096}, "isotropic_a_MHz": {"HSE06": -14.7, "DD-PBE0": -16.4, "r²SCAN": -17.4, "PBEsol": -8.26}, "core's_part_of_a_in_HSE06_MHz": 15.7, "axial_b_MHz": {"HSE06": -18.9, "DD-PBE0": -17.7, "r²SCAN": -18.2, "PBEsol": -17.0}, "principal_values_in_HSE06_MHz": [-52.5, 4.18, 4.1], "axis_of_b_in_HSE06": "0.60 -0.14 0.79", "quadrupole_coupling_eQVzz/h_MHz": {"HSE06": -1.1, "DD-PBE0": -1.11, "r²SCAN": -1.06, "PBEsol": -1.08}, "η_in_HSE06": 0.74}, {"nucleus": "¹⁷O", "count": 1, "place_Å": "-0.58 -0.58 -1.11", "from_the_nearest_atom_with_the_most_spin_Å": 4.1, "neighbours": "2 Al at 1.81 to 1.89 Å, 1 Zn at 1.91 Å and 1 Ga at 2.01 Å", "spin_on_each_atom": {"HSE06": 0.045, "DD-PBE0": 0.026, "r²SCAN": 0.089, "PBEsol": 0.093}, "spin_in_its_sphere_in_HSE06": {"s": 0.001, "p": 0.04}, "isotropic_a_MHz": {"HSE06": -8.89, "DD-PBE0": -6.88, "r²SCAN": -17.3, "PBEsol": -10.3}, "core's_part_of_a_in_HSE06_MHz": 6.5, "axial_b_MHz": {"HSE06": -7.87, "DD-PBE0": -4.69, "r²SCAN": -15.0, "PBEsol": -15.3}, "principal_values_in_HSE06_MHz": [-24.6, -1.11, -0.93], "axis_of_b_in_HSE06": "0.99 -0.10 0.06", "quadrupole_coupling_eQVzz/h_MHz": {"HSE06": 2.32, "DD-PBE0": 2.22, "r²SCAN": 2.58, "PBEsol": 2.68}, "η_in_HSE06": 0.45}, {"nucleus": "²⁷Al", "count": 1, "place_Å": "3.61 -2.15 2.01", "from_the_nearest_atom_with_the_most_spin_Å": 1.88, "neighbours": "6 O at 1.83 to 1.98 Å", "spin_on_each_atom": {"HSE06": -0.006, "DD-PBE0": -0.007, "r²SCAN": -0.004, "PBEsol": -0.002}, "spin_in_its_sphere_in_HSE06": {"s": -0.002, "p": -0.004, "d": -0.001}, "isotropic_a_MHz": {"HSE06": -21.9, "DD-PBE0": -23.5, "r²SCAN": -17.1, "PBEsol": -13.3}, "axial_b_MHz": {"HSE06": 1.17, "DD-PBE0": 1.24, "r²SCAN": 0.88, "PBEsol": 0.81}, "principal_values_in_HSE06_MHz": [-23.4, -22.7, -19.6], "axis_of_b_in_HSE06": "-0.52 0.69 -0.50", "quadrupole_coupling_eQVzz/h_MHz": {"HSE06": -2.39, "DD-PBE0": -2.55, "r²SCAN": -2.11, "PBEsol": -2.13}, "η_in_HSE06": 0.32}, {"nucleus": "¹⁷O", "count": 1, "place_Å": "0.48 -1.99 1.21", "from_the_nearest_atom_with_the_most_spin_Å": 2.66, "neighbours": "3 Al at 1.84 to 1.92 Å and 1 Zn at 2.16 Å", "spin_on_each_atom": {"HSE06": 0.036, "DD-PBE0": 0.033, "r²SCAN": 0.039, "PBEsol": 0.045}, "spin_in_its_sphere_in_HSE06": {"s": 0.001, "p": 0.033}, "isotropic_a_MHz": {"HSE06": -4.84, "DD-PBE0": -5.48, "r²SCAN": -5.54, "PBEsol": -3.3}, "core's_part_of_a_in_HSE06_MHz": 5.31, "axial_b_MHz": {"HSE06": -6.65, "DD-PBE0": -6.15, "r²SCAN": -6.96, "PBEsol": -7.15}, "principal_values_in_HSE06_MHz": [-18.1, 1.94, 1.69], "axis_of_b_in_HSE06": "0.59 0.71 -0.39", "quadrupole_coupling_eQVzz/h_MHz": {"HSE06": 2.94, "DD-PBE0": 3.02, "r²SCAN": 2.59, "PBEsol": 2.41}, "η_in_HSE06": 0.22}, {"nucleus": "²⁷Al", "count": 1, "place_Å": "3.60 0.76 0.23", "from_the_nearest_atom_with_the_most_spin_Å": 1.92, "neighbours": "6 O at 1.85 to 1.96 Å", "spin_on_each_atom": {"HSE06": -0.005, "DD-PBE0": -0.005, "r²SCAN": -0.004, "PBEsol": -0.002}, "spin_in_its_sphere_in_HSE06": {"s": -0.002, "p": -0.003, "d": -0.001}, "isotropic_a_MHz": {"HSE06": -14.5, "DD-PBE0": -15.7, "r²SCAN": -12.0, "PBEsol": -9.73}, "axial_b_MHz": {"HSE06": 0.83, "DD-PBE0": 0.95, "r²SCAN": 0.52, "PBEsol": 0.48}, "principal_values_in_HSE06_MHz": [-15.4, -15.2, -12.8], "axis_of_b_in_HSE06": "0.41 0.75 -0.53", "quadrupole_coupling_eQVzz/h_MHz": {"HSE06": 3.7, "DD-PBE0": 4.13, "r²SCAN": 2.79, "PBEsol": 2.45}, "η_in_HSE06": 0.74}], "agreement_between_methods": {"about": "Each is against HSE06. The overlap is 1 − Σ|s − s′|/Σ(|s| + |s′|) over all atoms, and is 1 where their spins are the same. The counts and the mean are over the shells above that have a principal value of 5 MHz or more in HSE06, and the mean is of the changes' sizes, in the principal value whose axis lies nearest to that of HSE06's largest.", "DD-PBE0": {"overlap_of_the_atoms'_spins": 0.92, "shells_with_the_same_sign_of_a": "8 of 8", "same_strongest_shell": true, "mean_change_in_the_largest_principal_value_percent": 13}, "r²SCAN": {"overlap_of_the_atoms'_spins": 0.84, "shells_with_the_same_sign_of_a": "8 of 8", "same_strongest_shell": true, "mean_change_in_the_largest_principal_value_percent": 28}, "PBEsol": {"overlap_of_the_atoms'_spins": 0.76, "shells_with_the_same_sign_of_a": "8 of 8", "same_strongest_shell": true, "mean_change_in_the_largest_principal_value_percent": 35}}, "host_crystal": {"space_group": "R-3c", "primitive_cell_Å": ["-4.7596 0.0000 0.0000", "2.3798 -4.1219 0.0000", "-2.3798 1.3740 4.3321"], "supercell_matrix": [[-2, -3, -1], [0, 2, -1], [3, 0, -1]], "nearest_image_Å": 12.7}, "run_times": ["a rough start in PBEsol or PBEsol+U, an HSE06 relaxation, and the couplings in HSE06 and then in the three other methods, in VASP (190 atoms): 3,992 s on 16 vCPUs (Intel Xeon)."]}